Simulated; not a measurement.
{"formula": "ScWN3", "space_group": "R3c", "property": "surface energy and band edges", "of": {"face": "(1 1 -2 0)", "termination": "half a plane of N, with half a plane of N at 0.61 Å and N at 1.05 Å beneath it as cut"}, "method": {"name": "r²SCAN on a slab, with HSE06 for the band edges that are marked so", "program": "dft", "known_error": "In our tests on ten faces, ionisation energies were on average 0.4 eV off in HSE06 and 0.8 in r²SCAN, and up to 1.1 and 1.7 too low (MgO), and seven faces' affinities 0.3 and 0.4 eV off on average, and up to 0.9 and 1.2; the surface energy is untested."}, "notes": ["The cut isn't flat, but goes round some atoms.", "The cut breaks 18.4 Sc–N (2.19 to 2.27 Å) and 9.2 W–N (2.24 Å) bonds per nm², for the two new faces together.", "The slab is bare and stoichiometric. A learned potential (PET-OMat) chose its cut and starting positions, from which r²SCAN relaxed it, with its middle held. A reconstruction may have been missed.", "The remaining notes are on the crystal's structure and ground state.", "The gap in r²SCAN is typically 20 to 30% too narrow, by our tests.", "With spin–orbit coupling a gap in r²SCAN is usually too narrow, so it needn't be nearer the real one than the gap without."], "caution": "Some of these results are doubtful; see the notes after them.", "structure": {"cell": {"a": 5.318, "c": 14.16}, "sites": [["Sc", "6a", 0, 0, 0], ["W", "6a", 0, 0, 0.2207], ["N", "18b", 0.0545, 0.3402, 0.2782]], "relaxed_in": "r²SCAN", "starting_structure": "a calculated one from the Alexandria database", "slab": {"atoms": 60, "thickness_A": 16.0, "surface_cell": {"a": 5.63, "b": 7.74, "gamma": 85.5}}}, "values": {"surface_energy_J_per_m2": 1.67, "ionisation_energy_eV": 6.46, "electron_affinity_eV": 4.65, "ionisation_energy_hse06_eV": 6.87, "electron_affinity_hse06_eV": 4.41, "gap_at_face_eV": 1.81, "tensile_surface_stress_averaged_over_directions_N_per_m": 4.9, "outer_atoms_move_out_from_slab_middle_A": {"N": -0.55}}, "ground_state": {"method": "r²SCAN", "program": "dft", "energy_above_hull_meV_per_atom": 49, "magnetic_order": "none"}, "notes_on_the_results": {"notes": ["Relaxing moves N atoms by up to 1.4 Å, so the values are of a face that has rearranged, and may no longer end as it was cut.", "The values leave out spin–orbit coupling, which takes the crystal's gap from 1.81 to 1.70 eV, and can move both band edges."]}, "run_times": {"this_property": ["The learned potential PET-OMat, first guess at the structure, which DFT may not use (10 atoms): 11 s on 4 vCPUs (Intel Xeon).", "The learned potential PET-OMat, screening and relaxations of candidate slabs, 5 runs (at most 128 atoms): from 1.8 min (1 face) to 7.1 min (13 faces) on 16 vCPUs, summing to 16 min.", "r²SCAN relaxation in a fixed cell (40 atoms, 9 k-points, cell with vacuum, 8 steps): 58 s on 4 vCPUs (Intel Xeon 6975P-C).", "r²SCAN relaxation in a fixed cell (60 atoms, 9 k-points, cell with vacuum, 9 steps): 38 s on 16 vCPUs (AMD EPYC).", "r²SCAN single point, 8 runs: from 10 s (10 atoms, 96 k-points) to 41 s (40 atoms, 12 k-points, cell with vacuum) on 4 vCPUs, summing to 2.5 min.", "r²SCAN single point, 16 runs: from 11 s (50 atoms, 16 k-points, cell with vacuum) to 6.0 min (100 atoms, 49 k-points, cell with vacuum) on 16 vCPUs (AMD EPYC), summing to 23 min.", "r²SCAN single point with band energies (60 atoms, 12 k-points, bands at 29 k-points, cell with vacuum): 55 s on 16 vCPUs (AMD EPYC).", "r²SCAN single point with band energies, 2 runs (10 atoms, bands at 1 k-point): 6 s (108 k-points) and 6 s (4×4×4 k-mesh) on 4 vCPUs (AMD EPYC).", "HSE06 single point with band energies (10 atoms, 108 k-points, bands at 4 k-points): 30 s on 16 vCPUs (AMD EPYC).", "HSE06 single point (40 atoms, 6 k-points, cell with vacuum): 63 s on 16 vCPUs (AMD EPYC).", "Together these used 12 vCPU-hours.", "These runs were for 6 cuts of its faces together."]}}